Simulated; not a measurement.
{"formula": "W18O49", "space_group": "P2/m", "property": "relaxed structure and ground state", "method": {"name": "optB86b-vdW", "program": "VASP 6.6.1", "in_general": "The crystal is relaxed with density functional theory in VASP, a plane-wave PAW code, using optB86b-vdW, a nonlocal van der Waals functional, with spin. DFT starts from a learned potential's guess (PET-MAD or PET-OMat) where that lies near the starting structure, and from the starting structure too where the guess goes far. A few collinear magnetic orders are tried wherever a moment survives, and the relaxation keeps the starting symmetry unless such an order lowers it. All this is at 0 K, for perfectly ordered crystals, without zero-point energy, spin–orbit coupling or a Hubbard U. VASP gives the energies, forces and stresses, and our own optimiser moves the atoms and the cell, with the stress corrected for the finite cutoff.", "caveats": ["This is the oxide that is also written WO₂.₇₂."]}, "values": {"volume_Å3_per_atom": 13.32, "density_g_per_cm3": 7.62, "formation_energy_eV_per_atom": -2.277, "band_gap_eV": 0.0, "magnetic_order": "none"}, "structure": {"cell": {"a": 14.1, "b": 3.803, "c": 17.78, "beta": 110.58}, "sites": [["W", "2m", 0.0247, 0, 0.7762], ["W", "2m", 0.0709, 0, 0.5725], ["W", "2m", 0.1246, 0, 0.0863], ["W", "2m", 0.1998, 0, 0.4137], ["W", "2m", 0.246, 0, 0.7556], ["W", "2m", 0.2849, 0, 0.9525], ["W", "2m", 0.3526, 0, 0.2789], ["W", "2m", 0.3681, 0, 0.6274], ["W", "2m", 0.4943, 0, 0.8582], ["O", "1a", 0, 0, 0], ["O", "2m", 0.0349, 0, 0.1489], ["O", "2m", 0.0839, 0, 0.4627], ["O", "2m", 0.0919, 0, 0.3121], ["O", "2m", 0.0969, 0, 0.6934], ["O", "2m", 0.1754, 0, 0.8408], ["O", "2m", 0.2066, 0, 0.0158], ["O", "2m", 0.2338, 0, 0.1877], ["O", "2m", 0.2248, 0, 0.6357], ["O", "2m", 0.2908, 0, 0.3581], ["O", "2m", 0.3042, 0, 0.5175], ["O", "2m", 0.355, 0, 0.8685], ["O", "2m", 0.3825, 0, 0.7447], ["O", "2m", 0.4177, 0, 0.1941], ["O", "2m", 0.413, 0, 0.0349], ["O", "2m", 0.4949, 0, 0.3529], ["O", "2n", 0.033, 0.5, 0.7773], ["O", "2n", 0.0731, 0.5, 0.5755], ["O", "2n", 0.1275, 0.5, 0.0863], ["O", "2n", 0.1961, 0.5, 0.4167], ["O", "2n", 0.2459, 0.5, 0.7565], ["O", "2n", 0.2845, 0.5, 0.9481], ["O", "2n", 0.3567, 0.5, 0.2806], ["O", "2n", 0.3655, 0.5, 0.6302], ["O", "2n", 0.487, 0.5, 0.8604]], "relaxed_in": "optB86b-vdW", "starting_structure": "a calculated one from the Materials Project", "before_relaxation": {"space_group": "P2/m", "cell": {"a": 14.199, "b": 3.859, "c": 18.287, "beta": 109.71}, "sites": [["W", "2m", 0.0254, 0, 0.7766], ["W", "2m", 0.083, 0, 0.5834], ["W", "2m", 0.1252, 0, 0.0849], ["W", "2m", 0.1921, 0, 0.4176], ["W", "2m", 0.2537, 0, 0.7605], ["W", "2m", 0.2865, 0, 0.9506], ["W", "2m", 0.3449, 0, 0.2797], ["W", "2m", 0.3725, 0, 0.6277], ["W", "2m", 0.4998, 0, 0.8568], ["O", "1a", 0, 0, 0], ["O", "2m", 0.0289, 0, 0.146], ["O", "2m", 0.0738, 0, 0.4687], ["O", "2m", 0.0862, 0, 0.312], ["O", "2m", 0.105, 0, 0.6998], ["O", "2m", 0.1756, 0, 0.8413], ["O", "2m", 0.2067, 0, 0.0231], ["O", "2m", 0.2267, 0, 0.1898], ["O", "2m", 0.2336, 0, 0.6398], ["O", "2m", 0.2896, 0, 0.3589], ["O", "2m", 0.3081, 0, 0.5215], ["O", "2m", 0.3619, 0, 0.8711], ["O", "2m", 0.3891, 0, 0.7455], ["O", "2m", 0.4115, 0, 0.1961], ["O", "2m", 0.4145, 0, 0.0414], ["O", "2m", 0.4882, 0, 0.3512], ["O", "2n", 0.0338, 0.5, 0.7772], ["O", "2n", 0.0812, 0.5, 0.5835], ["O", "2n", 0.1251, 0.5, 0.0878], ["O", "2n", 0.1899, 0.5, 0.4208], ["O", "2n", 0.2527, 0.5, 0.7606], ["O", "2n", 0.2853, 0.5, 0.9495], ["O", "2n", 0.3498, 0.5, 0.2793], ["O", "2n", 0.3721, 0.5, 0.6322], ["O", "2n", 0.4906, 0.5, 0.8563]]}}, "measured": ["Measured at an unlisted temperature: a = 14.028 Å, b = 3.783 Å, c = 17.704 Å and β = 110.59° (Lamire et al., Revue de Chimie Minerale 24, 369, 1987; COD 1001678). The relaxed volume is 1.5% larger. In the measured cell, the relaxed fractional coordinates put every atom within 0.05 Å of its measured place."], "notes_on_the_results": {"notes": ["Relaxed W₁₈O₄₉: space group P2/m, 67 atoms in the primitive cell, 13.32 Å³ per atom, 7.62 g/cm³", "Neighbours: W1, W3, W4, W6, W7, W8 and W9 have 6 O at 1.79 to 2.11 Å [WO₆ octahedron, uneven bonds, angles 70 to 107°]. W2 has 6 O at 1.90 to 2.06 Å and 1 W at 2.65 Å [WO₆ octahedron, angles 70 to 99°]. W5 has 7 O at 1.90 to 2.08 Å [WO₇ pentagonal bipyramid]. O1, O2, O4, O7, O8, O10, O11, O15, O17, O18, O19, O20, O21, O22, O23, O24 and O25 have 2 W at 1.81 to 1.98 Å (156 to 180° apart). O3, O5, O6, O9 and O12 have 3 W at 2.00 to 2.11 Å. O13 has 3 W (1 at 2.00, 1 at 2.02 and 1 at 2.08 Å). O14 has 2 W at 1.79 and 2.02 Å (165° apart). O16 has 2 W at 1.84 and 1.98 Å (152° apart).", "DFT ends in this structure both from the starting structure and from a learned potential's guess.", "Formation energy: −2.277 eV per atom, from bcc W (space group Im-3m) and O₂ molecules.", "Magnetism: no moments. No lower state came from starting with parallel or opposed spins. A doubled cell would be over our limit of 80 atoms, and so spins that are one cell apart couldn't be opposed, as in W–W pairs at 3.80 Å. Moments that survive only when those are opposed would have been missed.", "Band gap (optB86b-vdW): none, so it is a metal. Its Fermi level lies about 1.0 eV above a gap of about 0.7 eV, with 10 electrons between them for every 67 atoms. The density of states at the Fermi level, averaged over about 0.1 eV, is 0.19 per eV per atom."]}, "run_times": {"this_calculation": ["The learned potential PET-MAD, first guess at the structure, which DFT may not use (67 atoms): 29 s on 4 vCPUs (Intel Xeon).", "VASP, optB86b-vdW single point, 9 runs (67 atoms): from 8.3 min (21 k-points, light settings) to 45 min (6 k-points, spin-polarised, light settings) on 32 vCPUs, summing to 3.8 h.", "The learned potential PET-OMat, finite-difference Hessian to precondition DFT's relaxation, 3 runs (67 atoms): 29 to 32 s each on 4 vCPUs, summing to 91 s.", "VASP, optB86b-vdW relaxation, 3 runs (67 atoms): from 92 min (24 k-points, 7 steps) to 2.6 h (12 k-points, 9 steps) on 32 vCPUs (AMD EPYC), summing to 6.1 h.", "VASP, optB86b-vdW single point with band energies (67 atoms, 60 k-points, bands at 57 k-points): 54 min on 32 vCPUs (AMD EPYC).", "Together these used 347 vCPU-hours."]}}